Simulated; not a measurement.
{"formula": "La2RhCu3Ge4", "space_group": "P-4m2", "property": "plasma frequency and Fermi velocity", "method": {"name": "r²SCAN", "program": "The DFT code and BoltzTraP2 26.3.1", "known_error": "In our tests on 28 metals, its plasma frequencies missed the measured ones by 13% in the median and were mostly too high, most of all in the magnets Fe and FeSn, at 1.7 and 2.6 times the measured."}, "notes": ["BoltzTraP2 interpolated the bands from 4807 irreducible k-points. The sums over the Fermi surface are at 300 K, without spin–orbit coupling. The plasma frequency is Drude's, unscreened. All electrons are taken to have one mean free path λ, which isn't calculated. Correlations that make electrons heavier are left out."], "structure": {"cell": {"a": 4.272, "c": 10.007}, "sites": [["La", "2g", 0, 0.5, 0.251], ["Rh", "1a", 0, 0, 0], ["Cu", "1b", 0.5, 0.5, 0], ["Cu", "2g", 0, 0.5, 0.6261], ["Ge", "1c", 0.5, 0.5, 0.5], ["Ge", "1d", 0, 0, 0.5], ["Ge", "2g", 0, 0.5, 0.8723]], "relaxed_in": "r²SCAN", "starting_structure": "a calculated one from the Alexandria database"}, "values": {"plasma_frequency_eV": 4.04, "rms_fermi_velocity_1e5_m_per_s": 4.61, "resistivity_times_mean_free_path_1e-16_ohm_m2": 15.0, "lowest_plasma_frequency_eV": 3.33, "highest_plasma_frequency_eV": 4.36, "resistivity_times_mean_free_path_along_best_axis_1e-16_ohm_m2": 13.0, "resistivity_times_mean_free_path_along_worst_axis_1e-16_ohm_m2": 21.5}, "ground_state": {"method": "r²SCAN", "program": "dft", "energy_above_hull_meV_per_atom": 66, "magnetic_order": "none"}, "notes_on_the_results": {"notes": ["The plasma frequency is 4.36 eV in the ab plane and 3.33 along c, with a root mean square of 4.04. On their own k-mesh, these sums have 0.54 states per eV and atom at the Fermi level.", "The resistivity times λ is 13.0 × 10⁻¹⁶ Ω m² in the ab plane and 21.5 along c, with a harmonic mean of 15.0."]}, "run_times": {"this_property": ["r²SCAN single point with band energies (10 atoms, 256 k-points, bands at 50 k-points): 29 s on 4 vCPUs (AMD EPYC).", "r²SCAN single point with band energies, 14 runs (10 atoms, 256 k-points): from 14 s (bands at 126 k-points) to 73 s (bands at 1,202 k-points) on 16 vCPUs (AMD EPYC), summing to 9.1 min.", "BoltzTraP2, band interpolation and Boltzmann transport, 5 runs (10 atoms, 5 bands): from 3 s (50 irreducible k-points) to 21 s (1,792 irreducible k-points) on 4 vCPUs (AMD EPYC), summing to 39 s.", "BoltzTraP2, band interpolation and Boltzmann transport (10 atoms, 5 bands, 4,807 irreducible k-points): 1.9 min on 32 vCPUs (AMD EPYC).", "Together these used 3.5 vCPU-hours."]}}